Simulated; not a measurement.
{"formula": "K4GeO4", "space_group": "P-1", "property": "electric field gradients and quadrupole couplings", "method": {"name": "r²SCAN", "program": "dft", "known_error": "In our tests on 74 crystals, 83 quadrupole couplings of various elements lay typically 10% from the measured ones, and within 25% four times in five, though small ones can be far off."}, "notes": ["The gradients are for atoms at rest. Vzz is the tensor's principal value of largest size. A coupling is the size of eQVzz/h, for the isotope's tabulated quadrupole moment Q (Stone, IAEA, INDC(NDS)-0833, 2021). A site's number counts its element's sites in the structure's order.", "The remaining notes are on the crystal's structure and ground state.", "The gap in r²SCAN is typically 20 to 30% too narrow, by our tests."], "caution": "Some of these results are doubtful; see the notes after them.", "values": {"sites": {"K1": {"Vzz_1e21_V_per_m2": 4.46, "asymmetry": 0.65, "Vzz_axis": "at 81° to its shortest bond (to O)", "isotope": "39K", "quadrupole_coupling_size_MHz": 6.5, "highest_NQR_line_MHz": 3.47}, "K2": {"Vzz_1e21_V_per_m2": -3.5, "asymmetry": 0.35, "Vzz_axis": "towards a neighbouring O", "isotope": "39K", "quadrupole_coupling_size_MHz": 5.1, "highest_NQR_line_MHz": 2.6}, "K3": {"Vzz_1e21_V_per_m2": 3.05, "asymmetry": 0.25, "Vzz_axis": "at 75° to its shortest bond (to O)", "isotope": "39K", "quadrupole_coupling_size_MHz": 4.44, "highest_NQR_line_MHz": 2.24}, "K4": {"Vzz_1e21_V_per_m2": 3.31, "asymmetry": 0.66, "Vzz_axis": "at 74° to its shortest bond (to O)", "isotope": "39K", "quadrupole_coupling_size_MHz": 4.82, "highest_NQR_line_MHz": 2.58}, "Ge": {"Vzz_1e21_V_per_m2": 1.67, "asymmetry": 0.94, "isotope": "73Ge", "quadrupole_coupling_size_MHz": 7.92, "highest_NQR_line_MHz": 1.22}, "O1": {"Vzz_1e21_V_per_m2": 8.39, "asymmetry": 0.12, "isotope": "17O", "quadrupole_coupling_size_MHz": 5.19, "highest_NQR_line_MHz": 1.55}, "O2": {"Vzz_1e21_V_per_m2": 8.31, "asymmetry": 0.17, "isotope": "17O", "quadrupole_coupling_size_MHz": 5.14, "highest_NQR_line_MHz": 1.53}, "O3": {"Vzz_1e21_V_per_m2": 8.39, "asymmetry": 0.09, "isotope": "17O", "quadrupole_coupling_size_MHz": 5.19, "highest_NQR_line_MHz": 1.55}, "O4": {"Vzz_1e21_V_per_m2": 8.66, "asymmetry": 0.14, "isotope": "17O", "quadrupole_coupling_size_MHz": 5.36, "highest_NQR_line_MHz": 1.6}}}, "structure": {"cell": {"a": 6.319, "b": 6.419, "c": 9.308, "alpha": 72.42, "beta": 80.19, "gamma": 66.5}, "sites": [["K", "2i", 0.2175, 0.4641, 0.1254], ["K", "2i", 0.2466, 0.2701, 0.5367], ["K", "2i", 0.2504, 0.9177, 0.3474], ["K", "2i", 0.2803, 0.0023, 0.9428], ["Ge", "2i", 0.2626, 0.6579, 0.7487], ["O", "2i", 0.0435, 0.7926, 0.8767], ["O", "2i", 0.1105, 0.6693, 0.6015], ["O", "2i", 0.4337, 0.3634, 0.8398], ["O", "2i", 0.4415, 0.8268, 0.6849]], "relaxed_in": "r²SCAN", "starting_structure": "a measured one from the Crystallography Open Database"}, "ground_state": {"method": "r²SCAN", "program": "dft", "energy_above_hull_meV_per_atom": 0, "magnetic_order": "none"}, "notes_on_the_results": {"notes": ["Where the asymmetry is near 1, Vzz's sign and axis say little."]}, "run_times": {"this_property": ["r²SCAN single point with electric field gradients (18 atoms, 140 k-points): 9 s on 16 vCPUs (AMD EPYC)."]}}